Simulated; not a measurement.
{"formula": "BCl3", "space_group": "P6_3/m", "property": "phonon spectrum", "method": {"name": "harmonic phonons by finite displacements in r²SCAN+rVV10", "program": "The DFT code for the forces and phonopy 4.13 for the interpolation, with our own scripts for the force constants and sums", "known_error": "In our tests of r²SCAN on insulators without moments, the highest optical frequency at Γ, without any longitudinal shift, was typically 1.3% from the measured one (91 crystals) and the entropy at 298 K 1.2% (62), with nine in ten within about 6 and 4%, but one soft polar mode was 30% too low."}, "notes": ["The force constants are from frozen waves at 12 distinct wavevectors, on a superlattice that is at least 24 Å across.", "The LO–TO splitting is from Born charges and ε∞ found by perturbation theory with r²SCAN.", "The optical frequencies at Γ are without the shift of the longitudinal modes.", "The sums over the modes are given whether or not the crystal survives to each temperature, and leave out anharmonicity and thermal expansion.", "The low modes, which move whole molecules or free atoms against one another, weren't tested against measurement.", "An instability between the calculated wavevectors could be missed, as could a weak one to a uniform strain.", "The Debye temperature is that of a Debye spectrum with the same mean frequency, and can lie far from the usual one, which rests on the sound waves.", "The dispersion's lines are in the reciprocal axes of the conventional cell, and run from Γ up to the wave that doubles the primitive cell. A point with * is interpolated, which is least sure for the lowest branches, and can make a real mode imaginary. At ζ = 0 the longitudinal modes have their shift for that direction.", "The remaining notes are on the crystal's structure and ground state.", "In a crystal of molecules, the gap in r²SCAN+rVV10 was typically 35 to 45% narrower than by G₀W₀ in our tests."], "structure": {"cell": {"a": 6.003, "c": 6.356}, "sites": [["B", "2c", "1/3", "2/3", 0.25], ["Cl", "6h", 0.0523, 0.3686, 0.25]], "relaxed_in": "r²SCAN+rVV10", "starting_structure": "a measured one from the Crystallography Open Database"}, "values": {"has_imaginary_modes": false, "highest_frequency_cm-1": 982, "optical_frequencies_at_gamma_cm-1": [46, 46, 60, 60, 63, 74, 81, 81, 94, 259, 259, 259, 259, 440, 448, 471, 471, 920, 920, 925, 925], "highest_longitudinal_frequency_at_gamma_cm-1": 982, "frequencies_at_zone_boundary_cm-1": {"A": [31, 31, 31, 31, 60, 60, 72, 72, 72, 72, 74, 74, 259, 259, 259, 259, 446, 446, 471, 471, 923, 923, 923, 923], "M": [34, 45, 46, 49, 55, 58, 71, 72, 75, 83, 87, 89, 255, 255, 259, 260, 443, 446, 470, 470, 922, 936, 955, 978], "L": [43, 43, 57, 57, 61, 61, 71, 71, 75, 75, 82, 82, 255, 255, 259, 259, 446, 446, 470, 470, 936, 936, 948, 948]}, "dispersion_cm-1": {"(ζ, 0, 0)": {"ζ = 0": [0, 0, 0, 46, 46, 60, 60, 63, 74, 81, 81, 94, 259, 259, 259, 261, 440, 448, 471, 471, 920, 925, 925, 982], "ζ = 1/8*": [10, 14, 25, 48, 51, 59, 59, 63, 74, 81, 82, 93, 258, 259, 259, 260, 441, 448, 471, 471, 919, 927, 931, 982], "ζ = 1/4": [20, 30, 44, 52, 55, 58, 59, 66, 74, 82, 83, 92, 257, 258, 259, 260, 441, 447, 471, 471, 919, 931, 940, 981], "ζ = 3/8*": [29, 42, 49, 50, 56, 56, 65, 72, 74, 83, 85, 90, 255, 256, 259, 260, 443, 447, 470, 470, 921, 934, 950, 980], "ζ = 1/2": [34, 45, 46, 49, 55, 58, 71, 72, 75, 83, 87, 89, 255, 255, 259, 260, 443, 446, 470, 470, 922, 936, 955, 978]}, "(ζ, ζ, 0)": {"ζ = 0": [0, 0, 0, 46, 46, 60, 60, 63, 74, 81, 81, 94, 259, 259, 259, 261, 440, 448, 471, 471, 920, 925, 925, 982], "ζ = 1/6*": [23, 33, 50, 53, 54, 57, 60, 66, 74, 83, 84, 92, 256, 258, 258, 260, 442, 447, 470, 471, 920, 934, 942, 980], "ζ = 1/4": [33, 47, 48, 54, 56, 59, 66, 69, 75, 84, 86, 89, 255, 256, 258, 260, 443, 446, 470, 470, 922, 942, 949, 979], "ζ = 1/3*": [41, 41, 53, 56, 56, 62, 67, 72, 72, 84, 87, 87, 255, 255, 258, 260, 445, 445, 470, 470, 923, 949, 949, 978], "ζ = 1/2": [34, 45, 46, 49, 55, 58, 71, 72, 75, 83, 87, 89, 255, 255, 259, 260, 443, 446, 470, 470, 922, 936, 955, 978]}, "(0, 0, ζ)": {"ζ = 0": [0, 0, 0, 46, 46, 60, 60, 63, 74, 81, 81, 94, 259, 259, 259, 259, 440, 451, 471, 471, 920, 920, 925, 925], "ζ = 1/8*": [8, 8, 17, 45, 45, 61, 61, 63, 74, 80, 80, 92, 259, 259, 259, 259, 441, 451, 471, 471, 921, 921, 925, 925], "ζ = 1/4": [17, 17, 34, 42, 42, 64, 64, 64, 73, 78, 78, 87, 259, 259, 259, 259, 442, 450, 471, 471, 921, 921, 924, 924], "ζ = 3/8*": [24, 24, 37, 37, 49, 64, 68, 68, 73, 75, 75, 80, 259, 259, 259, 259, 444, 448, 471, 471, 922, 922, 924, 924], "ζ = 1/2": [31, 31, 31, 31, 60, 60, 72, 72, 72, 72, 74, 74, 259, 259, 259, 259, 446, 446, 471, 471, 923, 923, 923, 923]}}, "density_of_states": {"bin_width_cm-1": 50, "percent_of_modes": [12, 38, 0, 0, 0, 17, 0, 0, 8, 8, 0, 0, 0, 0, 0, 0, 0, 0, 13, 4]}, "mean_frequency_cm-1": 307, "mean_frequency_by_element_cm-1": {"B": 683, "Cl": 182}, "debye_temperature_of_the_mean_frequency_K": 589, "widest_gap_cm-1": 447, "branch_groups": [{"branches": 12, "range_cm-1": [0, 94], "kinetic_energy_percent": {"Cl": 95}}, {"branches": 4, "range_cm-1": [255, 261], "kinetic_energy_percent": {"Cl": 94}}, {"branches": 2, "range_cm-1": [440, 451], "kinetic_energy_percent": {"B": 91}}, {"branches": 2, "range_cm-1": [470, 471], "kinetic_energy_percent": {"Cl": 100}}, {"branches": 4, "range_cm-1": [918, 982], "kinetic_energy_percent": {"B": 85, "Cl": 15}}], "zero_point_energy_meV_per_atom": 57.1, "vibrational_free_energy_meV_per_atom": {"50 K": 56, "100 K": 50, "200 K": 28, "298 K": -3, "600 K": -133, "1000 K": -361}, "vibrational_entropy_J_per_K_mol_atoms": {"50 K": 7.4, "100 K": 15.4, "200 K": 26.0, "298 K": 33.4, "600 K": 48.5, "1000 K": 60.6}, "isochoric_heat_capacity_J_per_K_mol_atoms": {"50 K": 9.7, "100 K": 13.3, "200 K": 17.4, "298 K": 19.8, "600 K": 23.0, "1000 K": 24.2}, "isochoric_specific_heat_at_298_K_J_per_g_K": 0.675, "mean_on_site_force_constant_N_per_m": {"B": 360, "Cl": 152}, "rms_displacement_along_one_axis_at_298_K_Å": {"B": 0.186, "Cl": 0.223}, "rms_displacement_along_one_axis_at_0_K_Å": {"B": 0.072, "Cl": 0.077}, "rms_displacement_by_axis_at_298_K_Å": {"B": {"c": 0.19, "perpendicular to c": 0.184}, "Cl": {"c": 0.255, "perpendicular to c": 0.205}}}, "ground_state": {"method": "r²SCAN+rVV10", "program": "dft", "energy_above_hull_meV_per_atom": 0, "magnetic_order": "none"}, "notes_on_the_results": {"notes": ["The zone's boundary is listed only where a wave doubles the cell. The softest mode there has 91% of its kinetic energy on Cl, and moves the atoms mostly perpendicular to c.", "The remaining notes are on the crystal's structure and ground state.", "Its volume ends 5% smaller than in the measured structure from which it began. The calculation leaves out thermal and zero-point expansion."]}, "run_times": {"this_property": ["r²SCAN+rVV10 single point, 7 runs (8 atoms, 4×4×4 k-mesh): 9 to 16 s each on 4 vCPUs (Intel Xeon), summing to 91 s.", "r²SCAN+rVV10 single point, 76 runs: from 4 s (16 atoms, 32 k-points) to 33 s (32 atoms, 16 k-points) on 16 vCPUs, summing to 15 min.", "r²SCAN DFPT permittivity and Born charges with their ground state (8 atoms, 4×4×4 k-mesh, further k-points of its own for the field's response): 17 s on 4 vCPUs (Intel Xeon).", "phonopy, phonon spectrum and thermal properties from given force constants (8 atoms): 4 s on 4 vCPUs (AMD EPYC).", "phonopy, phonon density of states from given force constants (8 atoms): 3 s on 4 vCPUs (AMD EPYC).", "phonopy, phonon dispersion from given force constants (8 atoms): 2 s on 4 vCPUs (AMD EPYC).", "Together these used 4.3 vCPU-hours."]}}